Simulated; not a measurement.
{"formula": "ZnAl2O4", "space_group": "Fd-3m", "property": "an insulator's quasiparticle gap, as photoemission measures it", "method": {"name": "G₀W₀, starting from the crystal as relaxed in r²SCAN", "program": "dft", "settings": {"start": "HSE06"}, "as_run": ["G₀W₀ from HSE06, by the DFT code, on the structure that r²SCAN relaxed in the DFT code, with the screening's full dependence on frequency and without spin–orbit coupling or phonons. G₀W₀'s gap includes the effect of the self-energy's off-diagonal terms."], "by_quantity": ["band gap, least direct gap: G₀W₀ from HSE06"], "in_general": "One step of many-body perturbation theory corrects a starting functional's band edges for screened exchange and correlation. Excitons, phonons and spin–orbit coupling, which usually lower absorption edges, are left out. Started from r²SCAN it averaged 0.1 eV above 24 simple solids' measured gaps, and started from HSE06 0.3, scattering by 0.2. Those tests extrapolated the basis, where this calculation takes the DFT code's correction for it, and their errors needn't hold where compact d or f levels form a band edge. None of these tests had the self-energy's off-diagonal terms. The DFT code calculates the quasiparticle levels. Our own scripts extrapolate them in k-points, apply the DFT code's correction for the incomplete basis and the effect of its off-diagonal terms, interpolate the corrections onto the crystal's denser bands, and for heavy atoms may estimate spin–orbit coupling from its effect in r²SCAN."}, "caution": "Some of these results are doubtful; see the notes after them.", "values": {"band_gap_by_G₀W₀_from_HSE06_in_eV": 7.77, "least_direct_gap_by_G₀W₀_from_HSE06_in_eV": 7.77, "excess_of_the_least_direct_gap_over_the_band_gap_by_G₀W₀_from_HSE06_in_eV": 0}, "structure": {"origin_choice": 2, "cell": {"a": 8.079}, "sites": [["Zn", "8a", 0.125, 0.125, 0.125], ["Al", "16d", 0.5, 0.5, 0.5], ["O", "32e", 0.2641, 0.2641, 0.2641]], "relaxed_in": "r²SCAN", "starting_structure": "a measured one from the Crystallography Open Database"}, "notes_on_the_results": {"notes": ["G₀W₀ from HSE06, by the DFT code, on the structure that r²SCAN relaxed in the DFT code, with the screening's full dependence on frequency and without spin–orbit coupling or phonons. G₀W₀'s gap includes the effect of the self-energy's off-diagonal terms.", "Band gap by G₀W₀: 7.77 eV, direct, at Γ. Other k-points, in another valley or along a flat band, lie so near an edge in energy that whether the gap is direct is too close to tell. Taken at face value, the valence band is 0.02 eV lower at a point near k = (0.33, 0.33, 0) than at Γ. Here k is in the reciprocal axes of the conventional cell.", "In HSE06, G₀W₀'s two edge states lie 5.99 eV apart. With bare exact exchange in place of HSE06's exchange and correlation they would lie 15.0 eV apart, so screening and the bands' mixing together take back 7.2 eV. The quasiparticles' weights Z are 0.83 at the top and 0.87 at the bottom.", "Convergence: 64 k-points, with the screening and the empty bands cut off at 100 eV, give an unconverged 7.25 eV between the two states that form the edges once the basis is corrected, but before the bands mix. Extrapolating the mesh, from 16 and 64 points, changes that by −0.01 eV. The DFT code's own correction for the incomplete basis, taken from two further runs on that finer mesh, one without it and one with it and with the program's own choice of bands and screening cutoff, changes it by +0.54 eV. The self-energy's off-diagonal terms, which let the bands mix, are from one more run on that mesh, and change the gap by −0.01 eV. The numerical error is about ±0.25 eV, mostly from the basis. That error's share from the basis isn't measured for this crystal, but is taken as 40% of the correction, and at least 0.25 eV. That of the mixing isn't estimated, and is left out.", "Where HSE06 mixes Zn's filled 3d levels into the valence top, the off-diagonal terms can undo part of that and raise the top, though no second code has checked by how much. The weights Z, the gaps between the same states and any remark on the bands' order are for the states before they mix. The compact d levels of Zn converge very slowly with the basis in GW, so where they form a band edge, the gap rests on the DFT code's correction for that basis, and may be off by a few tenths of an eV. But its accuracy isn't established for Zn, where the error may be larger. Spin–orbit coupling changes r²SCAN's gap by under 0.02 eV.", "The self-energy's off-diagonal terms, which G₀W₀ usually leaves out, are included here."], "on_the_method": {"caveats": ["Where HSE06 mixes Zn's filled 3d levels into the valence top, the off-diagonal terms can undo part of that and raise the top, though no second code has checked by how much. The weights Z, the gaps between the same states and any remark on the bands' order are for the states before they mix. The compact d levels of Zn converge very slowly with the basis in GW, so where they form a band edge, the gap rests on the DFT code's correction for that basis, and may be off by a few tenths of an eV. But its accuracy isn't established for Zn, where the error may be larger.", "The self-energy's off-diagonal terms, which G₀W₀ usually leaves out, are included here.", "The numerical error is about ±0.25 eV, mostly from the basis. That error's share from the basis isn't measured for this crystal, but is taken as 40% of the correction, and at least 0.25 eV. That of the mixing isn't estimated, and is left out."], "uncertainty_of_the_calculation": {"band gap": "0.25 eV"}}}, "run_times": {"this_calculation": ["G₀W₀@HSE06 quasiparticle energies with their ground state, 2 runs (14 atoms, 341 bands, 100 eV screening cutoff): 70 s (16 k-points) and 4.7 min (4×4×4 k-mesh) on 4 vCPUs (AMD EPYC).", "G₀W₀@HSE06 quasiparticle energies without the basis correction, with their ground state (14 atoms, 4×4×4 k-mesh, 341 bands, 100 eV screening cutoff): 1.8 min on 4 vCPUs (Intel Xeon).", "G₀W₀@HSE06 quasiparticle energies with the basis correction, with their ground state (14 atoms, 4×4×4 k-mesh, 229 bands, 100 eV screening cutoff): 84 s on 4 vCPUs (Intel Xeon).", "G₀W₀@HSE06 quasiparticle energies with the basis correction and off-diagonal terms, with their ground state (14 atoms, 4×4×4 k-mesh, 229 bands, 100 eV screening cutoff): 85 s on 4 vCPUs (Intel Xeon).", "r²SCAN single point with band energies (14 atoms, 4×4×4 k-mesh, bands at 3 k-points): 6 s on 4 vCPUs (AMD EPYC).", "r²SCAN+SOC single point with band energies (14 atoms, 4×4×4 k-mesh, with a search for the band edges over many further k-points): 20 s on 16 vCPUs (Intel Xeon).", "Together these used 47 vCPU-minutes."]}}